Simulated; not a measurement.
{"formula": "NaBr", "space_group": "Fm-3m", "property": "a first look at the phonon spectrum and its stability", "method": {"name": "harmonic phonons in a learned potential, starting from the crystal as relaxed in r²SCAN+rVV10", "program": "the learned potential PET-OMAD", "settings": {"potential": "PET-OMAD"}, "run_in": "PET-OMAD", "by_quantity": ["standard entropy: PET-OMAD, harmonic, on a structure that the potential relaxed and DFT didn't, at 298 K", "heat capacity: PET-OMAD, harmonic, at constant volume, on a structure that the potential relaxed and DFT didn't, at 298 K", "highest phonon at Γ without LO–TO splitting: PET-OMAD, harmonic, on a structure that the potential relaxed and DFT didn't"], "in_general": "The potential, and not DFT, relaxes the crystal. Force constants come from moving each atom in a supercell. A potential has no electric fields or spins, so the LO–TO splitting is missing. In PET-MAD, 14 of 217 non-magnetic crystals known at room temperature have imaginary modes, and nine in ten of the stable ones' entropies lie within 8% of measured ones (CRC Handbook; Robie and Hemingway, 1995). The potential gives the forces, and no DFT is run. Our own scripts relax the crystal, and find the force constants and frequencies at the calculated wavevectors. phonopy interpolates, and the scripts sum over its modes."}, "notes": ["Dispersion: every mode's frequency in cm⁻¹ along three lines from Γ, in the reciprocal axes of the conventional cell, up to the wave that doubles the primitive cell. A point with * is interpolated."], "values": {"has_no_imaginary_phonon_by_a_learned_potential": true, "lowest_optical_phonon_at_Γ_(negative_if_imaginary)_by_a_learned_potential_in_cm⁻¹": 136, "highest_phonon_at_Γ_without_the_LO_shift_by_a_learned_potential_in_cm⁻¹": 136, "lowest_phonon_among_the_waves_that_double_the_cell_(negative_if_imaginary)_by_a_learned_potential_in_cm⁻¹": 53, "most_imaginary_phonon_(negative_or_0_if_there_is_none)_by_a_learned_potential_in_cm⁻¹": 0, "top_of_the_phonon_spectrum_by_a_learned_potential_in_cm⁻¹": 202, "mean_phonon_frequency_by_a_learned_potential_in_cm⁻¹": 109, "ratio_of_the_lowest_phonon_gap's_upper_edge_to_its_lower_(1_if_there_is_no_gap)_by_a_learned_potential": 1.23, "zero-point_energy_by_a_learned_potential_in_meV_per_atom": 20.3, "vibrational_entropy_at_298_K_by_a_learned_potential_in_J/(K·mol_of_atoms)": 43.5, "harmonic_heat_capacity_at_298_K_by_a_learned_potential_in_J/(K·mol_of_atoms)": 24.3}, "structure": {"cell": {"a": 5.897}, "sites": [["Na", "4a", 0, 0, 0], ["Br", "4b", 0.5, 0.5, 0.5]], "relaxed_in": "r²SCAN+rVV10", "starting_structure": "a measured one from the Crystallography Open Database"}, "notes_on_the_results": {"notes": ["Harmonic phonons in the learned potential PET-OMAD, which learned PBEsol, from moving each atom in a supercell at least 20 Å across. The potential itself relaxed the crystal, to 26.10 Å³ per atom, and every value here is for that structure, which DFT didn't relax. The potential has no electric fields, so a polar insulator's LO–TO splitting is missing, and the top of its spectrum may be too low.", "Stability: no mode is imaginary at the wavevectors that were calculated, and the interpolation finds none between them, though it can miss a weak instability to a uniform strain.", "At Γ the optical modes are at 136 (×3) cm⁻¹. The whole spectrum's top is 202 cm⁻¹.", "On the zone's boundary, where a wave doubles the cell, the lowest mode at each point is 53 cm⁻¹ at X and 71 cm⁻¹ at L. The softest has 79% of its kinetic energy on Br and 21% on Na, and moves the atoms mostly across the wavevector.", "Branches, with each element's share of their kinetic energy: 3 from 0 to 103 cm⁻¹ (89% Br, 11% Na); 3 from 126 to 202 cm⁻¹ (89% Na, 11% Br). The gap between them is 23 cm⁻¹ wide, and the frequency of its upper edge is 1.23 times that of its lower edge.", "The mean frequency is 109 cm⁻¹. By element it is 139 for Na and 79 for Br. At 298 K the root-mean-square displacement along one axis is 0.160 Å for Na and 0.146 Å for Br.", "The zero-point energy is 20.3 meV per atom, and the vibrational free energy, with it, is −55 meV per atom at 298 K, −221 at 600 K and −501 at 1000 K. At 298 K the entropy is 43.5 and the heat capacity at constant volume 24.3 J/(K·mol of atoms), which is 97% of 3R. These leave out anharmonicity, thermal expansion and any part of the electrons or spins.", "Along (ζ, 0, 0), ζ = 0: 0 (×3), 136 (×3); ζ = 1/4*: 26 (×2), 48, 139 (×2), 171; ζ = 1/2: 40 (×2), 88, 140 (×2), 168; ζ = 3/4*: 49 (×2), 95, 141 (×2), 150; ζ = 1: 53 (×2), 84, 142 (×2), 150.", "Along (ζ, ζ, 0), ζ = 0: as above; ζ = 1/4: 33, 44, 61, 131, 138, 195; ζ = 1/2: 60, 71, 95, 126, 144, 176; ζ = 3/4: 64, 78, 82, 136, 148, 153; ζ = 1: 53 (×2), 84, 142 (×2), 150.", "Along (ζ, ζ, ζ), ζ = 0: as above; ζ = 1/8*: 27 (×2), 38, 136 (×2), 174; ζ = 1/4*: 49 (×2), 69, 134 (×2), 201; ζ = 3/8*: 65 (×2), 95, 129 (×2), 197; ζ = 1/2: 71 (×2), 103, 127 (×2), 197."]}, "run_times": {"this_calculation": ["The learned potential PET-OMAD, relaxation, and finite-displacement phonons in a supercell (256 atoms, 12 displacements): 19 s on 4 vCPUs (AMD EPYC).", "phonopy, phonon spectrum and thermal properties from given force constants (2 atoms): 2 s on 4 vCPUs (AMD EPYC).", "phonopy, phonon dispersion from given force constants (2 atoms): 1 s on 4 vCPUs (AMD EPYC).", "Together these used 88 vCPU-seconds."]}}